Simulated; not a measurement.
{"formula": "WBe22", "space_group": "Fd-3m", "property": "relaxed structure and formation energy", "method": {"name": "r²SCAN", "program": "dft", "known_error": "On alloys and other crystals with few anions or none in our tests, it missed measured formation enthalpies by 0.05 eV per atom and volumes by 1.5% on average. Its competing phases and elements may have used one too. Put on one zero, their energies agreed within 0.13 meV per atom in nine of ten, but about one magnetic run in fifty ended in another state."}, "notes": ["A learned potential took the relaxation's first steps, and DFT finished it. No distortion of lower symmetry was looked for, except any that an order of spins or orbitals brings, so the crystal may be unstable against one.", "The values with spin–orbit coupling rest on a further run, with no atom moved. All the others leave it out.", "The hull is built from a list of measured and predicted phases of these elements, in the same method. Most of those were relaxed by a learned potential and then loosely by DFT, which in a few left the potential's cell as it was.", "In our tests the cohesive energies of 22 transition metals missed by 0.4 eV per atom on average, and a compound carries its elements' errors in proportion.", "The states at the Fermi level are averaged over about 0.1 eV.", "A label such as Be1 counts that element's sites, in the structure's order.", "The formation energy is relative to bcc W and hcp Be.", "Our list of phases has no other structure of this formula, so none was compared."], "values": {"formation_energy_eV_per_atom": -0.041, "energy_above_hull_meV_per_atom": 19, "cohesive_energy_eV_per_atom": 4.02, "band_gap_eV": 0.0, "states_at_fermi_level_per_eV_per_atom": 0.16, "unenhanced_sommerfeld_coefficient_mJ_per_K2_per_mol_of_atoms": 0.37, "density_g_per_cm3": 3.29, "volume_Å3_per_atom": 8.38, "magnetic_order": "none", "formation_energy_with_spin_orbit_eV_per_atom": -0.038, "band_gap_with_spin_orbit_eV": 0.0, "states_at_fermi_level_with_spin_orbit_per_eV_per_atom": 0.16, "dimensions_of_bonding": 3, "is_polar": false, "nearest_neighbours_Å": {"Be–Be": 2.05, "W–Be": 2.5}, "neighbours": {"W": "16 Be (4 at 2.50 and 12 at 2.53 Å)", "Be1": "12 Be at 2.46 Å and 2 W at 2.50 Å", "Be2": "12 Be (6 at 2.05 and 6 at 2.26 Å) [icosahedron]", "Be3": "12 Be (2 at 2.05, 6 at 2.20 and 4 at 2.29 Å)", "Be4": "11 Be at 2.13 to 2.46 Å and 1 W at 2.53 Å"}, "lowest_mixture_of_other_formulas": [{"formula": "WBe12", "space_group": "I4/mmm", "share_of_atoms": 0.565, "formation_energy_eV_per_atom": -0.105, "structure_is_from": "the Materials Project"}, {"formula": "Be", "share_of_atoms": 0.435}], "energy_above_that_mixture_meV_per_atom": 19}, "measured": ["Measured: band gap 0 eV (cubic, like Be22Re, a metal, no gap).", "Measured: density 3.225 g/cm³ (X-ray density).", "Measured: density 3.23 g/cm³ (cubic, theoretical density)."], "structure": {"origin_choice": 2, "cell": {"a": 11.554}, "sites": [["W", "8a", 0.125, 0.125, 0.125], ["Be", "16c", 0, 0, 0], ["Be", "16d", 0.5, 0.5, 0.5], ["Be", "48f", 0.4904, 0.125, 0.125], ["Be", "96g", 0.0598, 0.0598, 0.3238]], "relaxed_in": "r²SCAN", "before_relaxation": {"source": "a calculated one from the Materials Project", "space_group": "Fd-3m", "origin_choice": 2, "cell": {"a": 11.57}, "sites": [["W", "8a", 0.125, 0.125, 0.125], ["Be", "16c", 0, 0, 0], ["Be", "16d", 0.5, 0.5, 0.5], ["Be", "48f", 0.4904, 0.125, 0.125], ["Be", "96g", 0.0598, 0.0598, 0.3237]]}}, "notes_on_the_results": {"notes": ["The relaxed crystal is itself among the listed phases, one from the Materials Project, and the Materials Project or the COD lists a sample in its space group.", "No moments survive from a start with parallel spins."]}, "run_times": {"relaxation_and_ground_state": ["The learned potential PET-MAD, first guess at the structure, which DFT may not use (46 atoms): 16 s on 4 vCPUs (AMD EPYC).", "r²SCAN single point (46 atoms, 3×3×3 k-mesh, spin-polarised): 19 s on 4 vCPUs (AMD EPYC).", "r²SCAN single point, 3 runs (46 atoms): from 5 s (5×5×5 k-mesh, light settings) to 7 s (5×5×5 k-mesh, spin-polarised, light settings) on 16 vCPUs (AMD EPYC), summing to 19 s.", "r²SCAN relaxation (46 atoms, 5×5×5 k-mesh, 4 steps): 7 s on 16 vCPUs (AMD EPYC).", "r²SCAN single point with band energies (46 atoms, 5×5×5 k-mesh, bands at 29 k-points): 10 s on 16 vCPUs (AMD EPYC).", "r²SCAN single point with density of states (46 atoms, 4×4×4 k-mesh, 8×8×8 k-mesh for the density of states): 9 s on 16 vCPUs (AMD EPYC).", "r²SCAN+SOC single point with density of states (46 atoms, 4×4×4 k-mesh, 8×8×8 k-mesh for the density of states): 26 s on 16 vCPUs (AMD EPYC).", "Together these used 21 vCPU-minutes."]}}